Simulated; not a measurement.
{"formula": "Y3Pt8Cu", "space_group": "R3m", "property": "orbital make-up of the electronic states", "method": {"name": "r²SCAN, with Löwdin's projections of the states", "program": "our DFT code", "known_error": "In our tests on 61 crystals, our DFT code and VASP agreed within 0.05 eV on a centre and 1 point on a share nine times in ten, but another choice of orbitals often changes a share by 10 to 60% of itself, and typically moves a centre by 0.1 eV, or by 0.3 for an early metal's d and 0.7 for a metal's p."}, "notes": ["Our DFT code projects the states on free atoms' orbitals, made orthogonal by Löwdin's method, and our own script averages over energy, so counts and shares are approximate.", "A shell's centre is the mean energy of the middle 80% of its filled states, over all its element's atoms, and its marks are the means around their 10% and 90% points. Its count includes its share of the bonds, so a formally empty shell has one too.", "Energies are from the Fermi level, and states are counted down to −12 eV, or −17 for Y 4d. A shell may have gaps between its marks, so its centre is a mean and needn't be a level. Weight in a distant band can pull a mark far out, and the centre too.", "Densities of states are of both spins, and are converged to about 5%, except beside narrow peaks and in dips. Those at the Fermi level are averaged over about 0.1 eV, so beside a steep edge they take in its tail.", "The rest of the states lies in shells that aren't named, such as most elements' outer s, or in no orbital, as between the atoms. Most metals' empty p shells aren't projected on, so their neighbours' counts and shares take in part of that weight.", "The d shell of Y is wide enough to take in part of the neighbours' states, so its weight in the filled states and at the Fermi level can be too high.", "These states are calculated without spin–orbit coupling, which would split Pt 5d."], "values": {"filled_shells": {"Y 4d": {"electrons_per_atom": 2.0, "centre_eV": -3.17, "lower_mark_eV": -5.9, "upper_mark_eV": -0.4}, "Pt 5d": {"electrons_per_atom": 9.0, "centre_eV": -3.54, "lower_mark_eV": -5.7, "upper_mark_eV": -1.3}, "Cu 3d": {"electrons_per_atom": 9.8, "centre_eV": -2.18, "lower_mark_eV": -3.3, "upper_mark_eV": -1.5}}, "states_at_the_fermi_level_per_eV_per_atom": 0.53, "mean_states_per_eV_per_atom_in_ranges_from_the_fermi_level": {"−1.5 to 0 eV": 0.68, "−0.3 to 0 eV": 0.57, "0 to 0.3 eV": 0.43, "0 to 1.5 eV": 0.41}, "shares_at_the_fermi_level_percent": {"Pt 5d": 54, "Y 4d": 20, "Cu 3d": 1, "the rest": 25}, "states_at_the_fermi_level_per_eV_per_atom_of_its_element": {"Y 4d": 0.42, "Pt 5d": 0.43, "Cu 3d": 0.081}}, "structure": {"cell": {"a": 5.355, "c": 26.281}, "sites": [["Y", "3a", 0, 0, 0], ["Y", "3a", 0, 0, 0.1305], ["Y", "3a", 0, 0, 0.5216], ["Pt", "3a", 0, 0, 0.3197], ["Pt", "3a", 0, 0, 0.8201], ["Pt", "9b", 0.1668, 0.8332, 0.4036], ["Pt", "9b", 0.1681, 0.8319, 0.9033], ["Cu", "3a", 0, 0, 0.6479]], "relaxed_in": "r²SCAN", "starting_structure": "a calculated one from the Alexandria database"}, "ground_state": {"method": "r²SCAN", "program": "our DFT code", "energy_above_hull_meV_per_atom": 48, "magnetic_order": "none"}, "notes_on_the_results": {"notes": ["Within 1.5 eV of the Fermi level the density of states, per eV and atom and averaged over about 0.1 eV, is highest (1.39) at the lower end of that range. Within 1.5 eV of the Fermi level it is lowest (0.23) at +1.30 eV."]}, "run_times": {"this_property": ["Our DFT code, r²SCAN single point with density of states (12 atoms, 8×8×8 k-mesh, 15×15×15 k-mesh for the density of states): 50 s on 16 vCPUs (AMD EPYC)."]}}